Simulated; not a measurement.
{"formula": "Ba2Zn2ClF7", "space_group": "P2_1/m", "property": "lattice thermal conductivity", "of": {"temperature_K": 600}, "method": {"name": "the phonons' Boltzmann equation with three-phonon, four-phonon and isotope scattering, and wave-like tunnelling between branches, on forces from r²SCAN", "program": "The DFT code, phono3py 4.13 and FourPhonon 1.3, with our own scripts for the force constants", "known_error": "In our tests near 300 K, some in PBEsol, crystals that were too anharmonic for this method or had imaginary modes came out at 0.3 to 4 times the measured value."}, "notes": ["An element's sites are numbered in the order in which the structure lists them.", "Wavevectors q are in the reciprocal axes of the conventional cell.", "The remaining notes are on the crystal's structure and ground state.", "The gap of a halide in r²SCAN is typically 25 to 35% too narrow, by our tests."], "caution": "Some of these results are doubtful; see the notes after them.", "values": {"conductivity_W_per_m_K": null}, "structure": {"cell": {"a": 7.668, "b": 5.797, "c": 8.923, "beta": 106.9}, "sites": [["Ba", "2e", 0.1662, 0.25, 0.4107], ["Ba", "2e", 0.2017, 0.25, 0.9267], ["Zn", "2e", 0.6724, 0.25, 0.2662], ["Zn", "2e", 0.6851, 0.25, 0.8281], ["Cl", "2e", 0.62, 0.25, 0.5311], ["F", "2e", 0.7544, 0.25, 0.0678], ["F", "4f", 0.1271, 0.5075, 0.1587], ["F", "4f", 0.1396, 0.5014, 0.6549], ["F", "4f", 0.493, 0.0024, 0.1702]], "relaxed_in": "r²SCAN", "starting_structure": "a measured one from the Crystallography Open Database"}, "ground_state": {"method": "r²SCAN", "program": "dft", "energy_above_hull_meV_per_atom": 0, "magnetic_order": "none"}, "notes_on_the_results": {"notes": ["The conductivity isn't settled, since in displacements as large as thermal motion's at 600 K the cubic forces are 32.8% of the harmonic ones, and we trust force constants of the lattice at rest only up to 30%. The fitted force constants give no imaginary phonon.", "Its phonons' widths are on average 24.3% of their frequencies, counting none as over 100%, where we trust this perturbation theory only up to 8%. Without four-phonon scattering, whose calculated rates are unsure once they are so high, the mean width would be 15.6%. The solution itself came to 0.68 W/(m K), as a mean over directions. That and the figures below may be far off, and count as no values. In our tests, crystals that were too anharmonic mostly came out at 0.4 to 0.9 times their measured conductivities, but CuI at 4 times. The force constants were fitted to the forces in 70 randomly displaced supercells, with Born charges found by perturbation theory with r²SCAN.", "By direction, the solution came to 0.59 W/(m K) along a, 0.86 along b and 0.59 along c.", "The heat capacity is 2.55 MJ/(m³ K). In displacements as large as classical thermal motion's, the cubic forces are 33% of the harmonic ones. The strongest bonds set that figure, which says little of a loosely held atom. Over all the modes, most of which carry little heat, the phonons' widths are on average 24.3% of their frequencies, and would be 15.6% without four-phonon scattering. Four-phonon collisions make 38% of the scattering of those that carry the heat.", "Half of the heat is carried by phonons below 61 cm⁻¹, and nine tenths below 335, in a spectrum that reaches 506. Half is carried by free paths of over 0.44 nm, in modes that hold 2.8% of the heat capacity. Half is carried by phonons that are faster than 1.9 km/s, and half by those that live longer than 0.30 ps. These medians follow whichever modes still carry the heat, so more scattering can raise them.", "By frequency, in steps of 50 cm⁻¹ from zero, the shares of the heat are 43, 23, 7, 5, 5, 5, 4 and 4%, with 4% above 400. By branch, counted from the lowest at each wavevector, the first 6 carry 17, 20, 6, 3, 5 and 3%, and the other 66 together 46%.", "These are the 8 modes with the largest shares of the heat on this mesh of 315 wavevectors, each with its number of equivalent wavevectors, its frequency, speed and lifetime, and their joint share: branch 2 at q = (0, 1/9, 0), ×2, 18 cm⁻¹, 2.8 km/s, 10 ps, 6.4%; branch 3 at q = (0, 1/9, 0), ×2, 31 cm⁻¹, 4.7 km/s, 1.4 ps, 2.5%; branch 1 at q = (1/7, 0, 0), ×2, 13 cm⁻¹, 1.9 km/s, 8.1 ps, 2.4%; branch 1 at q = (1/7, 1/9, 0), ×4, 22 cm⁻¹, 2.4 km/s, 2.9 ps, 2.4%; branch 2 at q = (1/7, 1/9, −1/5), ×4, 26 cm⁻¹, 2.4 km/s, 2.0 ps, 1.7%; branch 1 at q = (0, 1/9, 1/5), ×4, 21 cm⁻¹, 2.2 km/s, 2.1 ps, 1.6%; branch 1 at q = (1/7, 1/9, −1/5), ×4, 24 cm⁻¹, 2.2 km/s, 2.1 ps, 1.5%; branch 1 at q = (0, 0, 1/5), ×2, 17 cm⁻¹, 2.5 km/s, 2.4 ps, 1.4%. The modes nearest Γ also stand for the longer waves that the mesh misses, so their shares, and those of the lowest frequencies, depend on the mesh. The four-phonon rates are sampled at random, so the lifetime and share of a mode that is scattered mostly that way can be far off.", "It would be 26% higher without four-phonon scattering, the same with one isotope of each element, and the same by relaxation times, which treat every collision as resisting the flow. Tunnelling between modes gives 78% of it, or 0.53 W/(m K), which is left out of the shares of the heat above. Our own correction for the longest sound waves, which phono3py's mesh samples poorly, gives 2% of the conductivity. In grains of 100 nm, whose walls scatter every phonon, it is 0.68 W/(m K), or 100% as much. That includes 0.53 W/(m K) of tunnelling, which was calculated again with the walls' scattering added to the modes' widths. Of the heat in those grains, tunnelling aside, half is carried below 63 cm⁻¹ and nine tenths below 339, and the lowest three branches carry 42%. With tunnelling, the conductivity within such a grain is 0.59 W/(m K) along a, 0.85 along b and 0.59 along c. Tunnelling isn't calculated again for the mean values without four-phonon scattering and with one isotope of each element, but is held at 0.53 W/(m K).", "By the fitted force constants, the lowest optical mode at Γ is 28 cm⁻¹, with 88% of its kinetic energy on F (77% on F4) and 10% on Zn; and the lowest mode of the waves that double the cell, at q = (0, 0, 1/2), is 23 cm⁻¹, with 88% of its kinetic energy on F (77% on F4). Under 40 cm⁻¹ the fit can be off by tens of cm⁻¹, and can hide a weak instability. A mode can be low because its atoms are heavy, so these shares needn't show which atom is held most loosely.", "At 600 K its phonons are strongly damped. Heat then also shifts their frequencies, which is left out, and can change the value by a third or more.", "In its harmonic spectrum, by frozen waves, a mode at Γ or on the zone's boundary is too soft, beside the calculation's noise, to be sure of its frequency or that it's real."]}, "run_times": {"this_property": ["Drawing of randomly displaced supercells: 4 s on 4 vCPUs (AMD EPYC).", "r²SCAN single point, 74 runs: from 7 s (96 atoms, 3 k-points) to 30 s (120 atoms, 6 k-points) on 16 vCPUs, summing to 19 min.", "r²SCAN DFPT permittivity and Born charges with their ground state (24 atoms, 24 k-points, further k-points of its own for the field's response): 23 s on 16 vCPUs (AMD EPYC).", "phono3py and FourPhonon, phonon Boltzmann transport with three-phonon scattering and randomly sampled four-phonon processes, after a fit of force constants to given forces (24 atoms, 315 three-phonon q-points): 9.7 min on 16 vCPUs (AMD EPYC).", "Together these used 7.9 vCPU-hours."]}}